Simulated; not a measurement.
{"formula": "ZnNiPdF6", "space_group": "P-31c", "property": "band gap", "method": {"name": "HSE06, without phonons or spin–orbit coupling", "program": "dft", "known_error": "In our tests on 44 magnetic insulators of 3d metals, HSE06 missed the measured gap, mostly an edge of absorption, by 0.7 eV on average, and was usually too wide."}, "notes": ["The least direct gap is taken within one spin.", "Excitations within a partly filled d shell can absorb light far below this gap.", "The remaining notes are on the crystal's structure and ground state.", "r²SCAN+U can choose the wrong magnetic order, or give one to a crystal that really has none."], "structure": {"cell": {"a": 5.217, "c": 9.224}, "sites": [["Zn", "2c", "1/3", "2/3", 0.25], ["Ni", "2d", "2/3", "1/3", 0.25], ["Pd", "2b", 0, 0, 0], ["F", "12i", 0.004, 0.3498, 0.6336]], "relaxed_in": "r²SCAN+U (U = 2.4 eV on Ni)", "starting_structure": "a calculated one from the Alexandria database"}, "values": {"band_gap_eV": 3.69, "gap_type": "between opposite spins", "valence_top_at": "Γ", "conduction_bottom_at": "M", "least_direct_gap_eV": 4.21, "least_direct_gap_at": "M", "sizes_of_the_largest_moments_within_atomic_spheres_μB": {"Ni": 1.74, "Pd": 1.49}}, "ground_state": {"method": "r²SCAN+U", "program": "dft", "energy_above_hull_meV_per_atom": 18, "band_gap_eV": 2.02, "magnetic_order": "ferrimagnetic"}, "notes_on_the_results": {"notes": ["The valence top is in the spin of the negative moments, and the conduction bottom in the other."]}, "run_times": {"this_property": ["HSE06 single point with band energies (18 atoms, 48 k-points, bands at 4 k-points, spin-polarised): 61 s on 16 vCPUs (AMD EPYC)."]}}